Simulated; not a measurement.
{"formula": "TbB3O6", "space_group": "C2/c", "property": "relaxed structure and formation energy", "method": {"name": "r²SCAN", "program": "our DFT code", "known_error": "On compounds of trivalent lanthanides with 4f in the core in our tests, it missed measured volumes by 1.5% and five formation enthalpies by 0.1 eV per atom on average. Its competing phases and elements may have used any of our builds. Put on one zero, their energies agreed within 0.13 meV per atom in nine of ten, but about one magnetic run in fifty ended in another state."}, "notes": ["A learned potential took the relaxation's first steps, and DFT finished it. No distortion of lower symmetry was looked for, except any that an order of spins or orbitals brings, so the crystal may be unstable against one.", "The hull is built from a list of measured and predicted phases of these elements, in the same method. Most of those were relaxed by a learned potential and then loosely by DFT, which in a few left the potential's cell as it was.", "A label such as B1 counts that element's sites, in the structure's order.", "A real form can lie above another if it is made at high pressure or temperature. DFT can also misrank two forms, as r²SCAN puts rutile above anatase, and hcp Co above bcc.", "Tb is calculated as trivalent, with its 4f electrons held in the core, so their moment and levels are left out. Its PAW file is pslibrary's, regenerated with an added f projector that was set by agreement with VASP.", "Holding 4f in the core leaves false steps in formation energy from one lanthanide to the next. In our tests against measurement, and relative to La₂O₃, the sesquioxides in plain r²SCAN are bound too weakly by 0.4 eV for each Pr, 0.25 for Nd and 0.1 for Sm, and too strongly by up to 0.1 for Tb to Er and 0.2 for Tm. Gd's and Lu's, with 4f in the valence, are 0.15 and 0.2 too weak on that scale. The steps are smaller in alloys. The energy above the hull mostly cancels these steps. A frozen 4f shell overstates the lanthanides' contraction. In our r²SCAN tests against measured cells, insulators' volumes were typically 2% too large with Pr or Nd and 1 to 2% too small with Dy to Tm, against 0.5% too large with Y, La or Lu. Tb's filled 4f level can really lie above the anions' bands, and narrow the gap greatly. Tb₂O₃'s measured optical gap is 3.8 eV (quoted by Gillen et al., arXiv:1208.0503), while in our test HSE06 gave 5.1 with Tb's 4f shell frozen.", "The gap in r²SCAN is usually too narrow, unless a real 4f level lies inside it."], "values": {"formation_energy_eV_per_atom": -2.978, "energy_above_hull_meV_per_atom": 25, "band_gap_eV": 6.37, "gap_is_direct": false, "least_direct_gap_eV": 6.51, "density_g_per_cm3": 4.97, "volume_Å3_per_atom": 9.59, "magnetic_order_without_4f_moments": "none", "dimensions_of_bonding": 3, "is_polar": false, "nearest_neighbours_Å": {"B–O": 1.33, "Tb–O": 2.3}, "neighbours": {"Tb": "10 O at 2.30 to 2.76 Å", "B1": "4 O (2 at 1.44 and 2 at 1.48 Å)", "B2": "3 O (1 at 1.33, 1 at 1.38 and 1 at 1.41 Å)", "O1": "2 B at 1.38 and 1.44 Å (133° apart) and 1 Tb at 2.44 Å", "O2": "2 B at 1.41 and 1.48 Å (123° apart) and 2 Tb at 2.48 and 2.76 Å", "O3": "1 B at 1.33 Å and 2 Tb at 2.30 and 2.49 Å"}, "shortest_distances_of_other_pairs_Å": {"Tb–B": 3.06, "Tb–Tb": 3.97}, "lowest_mixture_of_other_formulas": [{"formula": "Tb2B4O9", "space_group": "P-1", "share_of_atoms": 0.75, "formation_energy_eV_per_atom": -3.119, "structure_is_by_analogy": true}, {"formula": "B2O3", "space_group": "P3_121", "share_of_atoms": 0.25, "formation_energy_eV_per_atom": -2.544, "structure_is_from": "the Materials Project"}], "energy_above_that_mixture_meV_per_atom": -3}, "measured": ["Measured at an unlisted temperature: a = 9.686 Å, b = 8.023 Å, c = 6.215 Å and β = 126.39° (Goriounova et al., Acta Crystallographica E, 2003; COD 2201773). The relaxed volume is 1.3% smaller. In the measured cell, the relaxed fractional coordinates put every atom within 0.05 Å of its measured place.", "Measured: volume 9.72 Å³/atom (293 K, diffraction)."], "structure": {"cell": {"a": 9.613, "b": 7.992, "c": 6.178, "beta": 126.03}, "sites": [["Tb", "4e", 0, 0.2019, 0.25], ["B", "4e", 0, 0.7799, 0.25], ["B", "8f", 0.225, 0.4367, 0.0898], ["O", "8f", 0.1011, 0.3135, 0.997], ["O", "8f", 0.1045, 0.1094, 0.7055], ["O", "8f", 0.2005, 0.4061, 0.5061]], "relaxed_in": "r²SCAN", "before_relaxation": {"source": "a measured one from the Crystallography Open Database", "space_group": "C2/c", "cell": {"a": 9.686, "b": 8.023, "c": 6.215, "beta": 126.39}, "sites": [["Tb", "4e", 0, 0.2053, 0.25], ["B", "4e", 0, 0.7756, 0.25], ["B", "8f", 0.2267, 0.437, 0.09], ["O", "8f", 0.1002, 0.3171, 0.9962], ["O", "8f", 0.104, 0.1136, 0.7051], ["O", "8f", 0.2056, 0.4079, 0.5095]]}}, "notes_on_the_results": {"notes": ["Through its 10 O, Tb shares edges with 4 Tb and 5 B, and corners with 6 B. Through its 4 O, B1 shares edges with 3 Tb, and corners with 4 B (B–O–B 123 to 133°). Through its 3 O, B2 shares an edge with 1 Tb, and corners with 3 Tb and 2 B (B–O–B 123 to 133°).", "The formation energy is relative to hcp Tb (taken without spin, though weak 5d moments would lower that metal by about 20 meV per atom in r²SCAN with 4f frozen), α-rhombohedral B and O₂ molecules.", "The crystal lies 25 meV per atom above another structure of this formula, one from the Materials Project in space group Pnma. That structure has a formation energy of −3.003 eV per atom and 9.0 Å³ per atom, and is listed with 160 atoms in its primitive cell. On its own mesh of k-points, that structure's gap is 6.1 eV in r²SCAN.", "The relaxed crystal is itself among the listed phases, and the Materials Project or the COD lists a sample in its space group.", "No moments survive from a start with parallel spins.", "The band gap is indirect, from a point near k = (0, 0.76, 0) to the zone-boundary point k = (0.5, 0.5, 0). The least direct gap lies at a point near k = (0, 0.47, 0). Here k is in the reciprocal axes of the conventional cell."]}, "run_times": {"relaxation_and_ground_state": ["The learned potential PET-OMat, first guess at the structure, which DFT may not use (20 atoms): 14 s on 4 vCPUs (Intel Xeon).", "Our DFT code, r²SCAN single point, 2 runs (20 atoms): 6 s (45 k-points, spin-polarised) and 12 s (6×6×6 k-mesh) on 4 vCPUs.", "Our DFT code, r²SCAN relaxation (20 atoms, 45 k-points, 7 steps): 10 s on 16 vCPUs (AMD EPYC).", "Our DFT code, r²SCAN single point with band energies, 2 runs (20 atoms, 45 k-points): 10 s (bands at 18 k-points) and 12 s (bands at 117 k-points) on 4 vCPUs (Intel Xeon).", "Our DFT code, r²SCAN single point with band energies (20 atoms, 45 k-points, bands at 41 k-points): 5 s on 16 vCPUs (AMD EPYC).", "Together these used 7.6 vCPU-minutes."]}}